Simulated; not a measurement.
{"formula": "MoRh2Al8", "space_group": "Immm", "property": "magnetic moments under pressure", "method": {"name": "r²SCAN, from cells of slightly less and more volume with the shape and atoms relaxed, at 0 K", "program": "dft", "known_error": "In our tests of r²SCAN on three strongly magnetic metals, the net moment's fall with pressure was within 12% of the measured one in two of them, but three times too small in YFe₂, and in 29 crystals whose d ln m/d ln V was 1 or more, another meta-GGA found no magnetic order in half, and typically differed by a factor of two in the rest."}, "notes": ["The remaining notes are on the crystal's structure and ground state.", "r²SCAN can give a metal moments that are too large, or that the real one lacks, and can choose the wrong order."], "caution": "The crystal's structure or ground state is in some doubt; see the notes after the results.", "values": {"log_moment_slope_with_log_volume": 0.78, "hydrostatic_bulk_modulus_GPa": 147}, "structure": {"cell": {"a": 4.023, "b": 7.437, "c": 11.055}, "sites": [["Mo", "2a", 0, 0, 0], ["Rh", "4i", 0, 0, 0.2983], ["Al", "4h", 0, 0.1901, 0.5], ["Al", "4j", 0.5, 0, 0.1505], ["Al", "8l", 0, 0.2788, 0.1599]], "relaxed_in": "r²SCAN", "starting_structure": "a calculated one from the Alexandria database"}, "ground_state": {"method": "r²SCAN", "program": "dft", "energy_above_hull_meV_per_atom": 23, "magnetic_order": "ferromagnetic", "kind_of_order_is_decided_in_this_method": false}, "notes_on_the_results": {"notes": ["With 2% less and more volume (steps of 0.02 in ln V), and the shape and atoms relaxed, in the same magnetic order, the pressure changes by +3.06 and −2.81 GPa, which is a bulk modulus of 147 GPa. Each 1% of volume changes a by 0.28%, b by 0.42% and c by 0.31%.", "The integral of the spin density's size, which is 0.06 μB per atom, changes by −1.52% when squeezed and by +1.58% when stretched, so d ln m/d ln V is 0.78. The net moment changes by −0.004 and +0.004 μB per formula unit.", "The remaining notes are on the crystal's structure and ground state.", "The magnetic order is undecided, since the lowest states are too close to rank with confidence."]}, "run_times": {"this_property": ["r²SCAN relaxation in a fixed cell, 8 runs (11 atoms, 540 k-points, spin-polarised): from 15 s (2 steps) to 31 s (4 steps) on 16 vCPUs (AMD EPYC), summing to 3.0 min."]}}